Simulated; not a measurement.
{"formula": "Mg4CuAu3", "space_group": "R-3m", "property": "optical response and colour of a metal", "method": {"name": "r²SCAN", "program": "dft", "known_error": "In our tests on 21 metals, its reflectance near 633 nm missed the measured one by 4 percentage points in the median, but by 19 to 28 in copper, TiN and AuAl₂, and in an earlier test by 38 in VN."}, "notes": ["The spectrum is that of independent particles, without local fields or spin–orbit coupling. The free electrons' damping isn't calculated, but taken as 0.1 eV. The transitions between bands are smeared by 0.1 eV, and their lifetimes, which would smooth peaks and dips, are left out.", "A reflectance is a flat surface's at normal incidence, and the colour is that of its mirror reflection in daylight. They and ε are means over polarisations. The film is free-standing and has that mean ε, and the sunlight is AM1.5G. The sphere is far smaller than the wavelength, and a value for a range is a mean over photon energy.", "r²SCAN puts the filled d bands of Au too high, so any transitions from them begin too low, in a true metal by some tenths of an eV.", "The lowest plasmon is taken as the first energy at which ε₁ rises through zero with an ε₂ under 2, or under 5 if that zero is sharp. The strongest peak of energy loss can lie far higher. Over 8 eV ε₁ often grazes zero, so the plasmon can be many eV wide, and another zero could have counted. Its energy hasn't been tested against measurement."], "values": {"unscreened_plasma_energy_of_free_electrons_eV": 8.17, "least_unscreened_plasma_energy_over_polarisations_eV": 7.91, "polarisation_of_plasmon_and_onset": "none, as they are those of the mean ε", "lowest_plasmon_eV": 8.03, "interband_onset_eV": null, "reflectance_percent": {"450 nm": 85, "550 nm": 87, "633 nm": 86, "650 nm": 85}, "permittivity_at_633_nm": {"ε1": -30, "ε2": 15}, "interband_ε2": {"0.5 eV": 52, "0.75 eV": 26, "1 eV": 20, "1.25 eV": 28, "1.5 eV": 30, "2 eV": 12, "3 eV": 3.3, "5 eV": 2.9}, "plasmonic_quality_−ε1/ε2_at_633_nm": 2.0, "colour_CIELAB": {"L*": 95, "a*": -1, "b*": 1, "C*": 1}, "sunlight_absorbed_by_an_opaque_piece_percent": 15, "daylight_through_a_10_nm_film_percent": 24, "width_of_hyperbolic_range_eV": 0.0, "absorption_of_a_small_sphere_in_water_um2_per_um3": {"400 to 700 nm": 8.8, "700 to 1350 nm": 2.3}, "mean_interband_ε2_from_800_to_2500_nm": 28}, "structure": {"cell": {"a": 4.571, "c": 22.484}, "sites": [["Mg", "6c", 0, 0, 0.1244], ["Mg", "6c", 0, 0, 0.3748], ["Cu", "3a", 0, 0, 0], ["Au", "3b", 0, 0, 0.5], ["Au", "6c", 0, 0, 0.2537]], "relaxed_in": "r²SCAN", "starting_structure": "a calculated one from the Alexandria database"}, "ground_state": {"method": "r²SCAN", "program": "dft", "energy_above_hull_meV_per_atom": 22, "magnetic_order": "none"}, "notes_on_the_results": {"notes": ["The free electrons' plasma energy is 8.17 eV (8.3 across c and 7.9 along c). With the transitions between bands, the lowest plasmon lies at 8.03 eV, where the mean ε₁ rises through zero and ε₂, with the free electrons' part, is 1.9. By axis, the lowest plasmons are: none under 8 eV across c and 7.91 eV along c.", "Up to 8 eV, the mean ε₂ of the transitions between bands has local peaks of 30 at 1.4 eV and 3.7 at 5.5 eV. It is already over 1 at 0.3 eV, the lowest energy that is looked at, so no onset is given. A clear window, in which it stays under 1 just above the plasmon, is looked for only where the plasmon lies under 5 eV.", "Between 0.5 and 5 eV, a small sphere of it in water absorbs with its most prominent peak at 4.11 eV, where its cross-section for each volume is 228 μm² per μm³ and ε is −3.4 + 1.9i. The sphere's plasmon needs ε₁ near −3.5 and a small ε₂.", "From 7.91 eV to 8 eV, the highest that is looked at, ε₁ is negative for one polarisation and positive for another. But to count as hyperbolic it has to be larger in size than ε₂ in both, and no such range is 0.05 eV wide. Within that stretch it comes nearest at 7.99 eV, where ε is −0.02 + 1.9i across c and 0.01 + 2.0i along c."]}, "run_times": {"this_property": ["r²SCAN single point with independent-particle optics (8 atoms, 500 k-points, 101 bands, k·p interpolation between the k-points): 62 s on 4 vCPUs (AMD EPYC)."]}}